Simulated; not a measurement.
{"formula": "Y2AgF7", "space_group": "R-3m", "property": "lattice thermal conductivity", "of": {"temperature_K": 600}, "method": {"name": "the phonons' Boltzmann equation with three-phonon, four-phonon and isotope scattering, and wave-like tunnelling between branches, on forces from r²SCAN", "program": "The DFT code, phono3py 4.13 and FourPhonon 1.3, with our own scripts for the force constants", "known_error": "In our tests near 300 K, some in PBEsol, crystals that were too anharmonic for this method or had imaginary modes came out at 0.3 to 4 times the measured value."}, "notes": ["The crystal is taken as perfectly ordered, and any mixing of its elements on one kind of site, as in a solid solution, would usually lower the conductivity, and greatly if their masses differ widely.", "An element's sites are numbered in the order in which the structure lists them.", "Wavevectors q are in the reciprocal axes of the conventional cell.", "The remaining notes are on the crystal's structure and ground state.", "r²SCAN puts Cu's and Ag's filled d levels too high, so such a compound's gap is typically 1 to 2 eV too narrow, and can close."], "caution": "Some of these results are doubtful; see the notes after them.", "values": {"conductivity_W_per_m_K": null}, "structure": {"cell": {"a": 3.937, "c": 32.615}, "sites": [["Ag", "3a", 0, 0, 0], ["Y", "6c", 0, 0, 0.4331], ["F", "3b", 0, 0, 0.5], ["F", "6c", 0, 0, 0.0848], ["F", "6c", 0, 0, 0.2194], ["F", "6c", 0, 0, 0.3672]], "relaxed_in": "r²SCAN", "starting_structure": "a calculated one, made by putting other elements into a structure from the Materials Project or the Crystallography Open Database and relaxing it with the learned potential PET-OMat"}, "ground_state": {"method": "r²SCAN", "program": "dft", "energy_above_hull_meV_per_atom": 64, "magnetic_order": "none"}, "notes_on_the_results": {"notes": ["The conductivity isn't settled, since at 600 K the calculated widths of its phonons are on average 20.2% of their frequencies, counting none as over 100%, and we trust this perturbation theory only up to 8%. The fitted force constants give no imaginary phonon.", "The solution itself came to 1.09 W/(m K), as a mean over directions. That and the figures below may be far off, and count as no values. In our tests, crystals that were too anharmonic mostly came out at 0.4 to 0.9 times their measured conductivities, but CuI at 4 times. The force constants were fitted to the forces in 96 randomly displaced supercells, with Born charges found by perturbation theory with r²SCAN.", "By direction, the solution came to 1.18 W/(m K) in the plane of a and b, and 0.92 along c.", "The heat capacity is 2.74 MJ/(m³ K). In displacements as large as classical thermal motion's, the cubic forces are 29% of the harmonic ones. The strongest bonds set that figure, which says little of a loosely held atom. Over all the modes, most of which carry little heat, the phonons' widths are on average 20.2% of their frequencies. Four-phonon collisions make 28% of the scattering of those that carry the heat.", "Half of the heat is carried by phonons below 73 cm⁻¹, and nine tenths below 345, in a spectrum that reaches 576. Half is carried by free paths of over 1.1 nm, in modes that hold 2.6% of the heat capacity. Half is carried by phonons that are faster than 2.2 km/s, and half by those that live longer than 0.50 ps. These medians follow whichever modes still carry the heat, so more scattering can raise them.", "By frequency, in steps of 50 cm⁻¹ from zero, the shares of the heat are 36, 23, 14, 6, 5, 4, 3 and 5%, with 4% above 400. By branch, counted from the lowest at each wavevector, the first 6 carry 16, 16, 10, 7, 5 and 5%, and the other 24 together 41%.", "These are the 8 modes with the largest shares of the heat on this mesh of 1,089 wavevectors, each with its number of equivalent wavevectors, its frequency, speed and lifetime, and their joint share: branch 2 at q = (1/11, 0, 0), ×6, 26 cm⁻¹, 2.7 km/s, 6.9 ps, 3.5%; branch 2 at q = (1/11, 0, 1/3), ×6, 26 cm⁻¹, 2.5 km/s, 6.8 ps, 2.7%; branch 2 at q = (0, 1/11, 1/3), ×6, 28 cm⁻¹, 2.7 km/s, 5.3 ps, 2.3%; branch 1 at q = (0, 1/11, 1/3), ×6, 23 cm⁻¹, 2.6 km/s, 5.2 ps, 2.3%; branch 1 at q = (1/11, 0, 1/3), ×6, 22 cm⁻¹, 2.5 km/s, 5.3 ps, 2.0%; branch 3 at q = (0, 0, 1/3), ×2, 17 cm⁻¹, 5.1 km/s, 10 ps, 1.9%; branch 1 at q = (1/11, 0, 0), ×6, 18 cm⁻¹, 2.0 km/s, 6.2 ps, 1.8%; branch 3 at q = (1/11, 0, 0), ×6, 43 cm⁻¹, 3.3 km/s, 1.8 ps, 1.4%. The modes nearest Γ also stand for the longer waves that the mesh misses, so their shares, and those of the lowest frequencies, depend on the mesh. The four-phonon rates are sampled at random, so the lifetime and share of a mode that is scattered mostly that way can be far off.", "It would be 19% higher without four-phonon scattering, the same with one isotope of each element, and the same by relaxation times, which treat every collision as resisting the flow. Tunnelling between modes gives 55% of it, or 0.60 W/(m K), which is left out of the shares of the heat above. Our own correction for the longest sound waves, which phono3py's mesh samples poorly, gives 3% of the conductivity. In grains of 100 nm, whose walls scatter every phonon, it is 1.07 W/(m K), or 98% as much. That includes 0.60 W/(m K) of tunnelling, which was calculated again with the walls' scattering added to the modes' widths. Of the heat in those grains, tunnelling aside, half is carried below 77 cm⁻¹ and nine tenths below 348, and the lowest three branches carry 40%. With tunnelling, the conductivity within such a grain is 1.15 W/(m K) along a, 1.15 along b and 0.89 along c. Tunnelling isn't calculated again for the mean values without four-phonon scattering and with one isotope of each element, but is held at 0.60 W/(m K).", "By the fitted force constants, the lowest optical mode at Γ is 44 cm⁻¹, moving the atoms mostly perpendicular to c, with 71% of its kinetic energy on Y and 29% on F (12% on F2 and 12% on F3); and the lowest mode of the waves that double the cell, at q = (0, 0, 3/2), is 29 cm⁻¹, moving the atoms mostly perpendicular to c, with 38% of its kinetic energy on Ag, 37% on Y and 24% on F (10% on F4). Under 40 cm⁻¹ the fit can be off by tens of cm⁻¹, and can hide a weak instability. A mode can be low because its atoms are heavy, so these shares needn't show which atom is held most loosely.", "At 600 K its phonons are strongly damped. Heat then also shifts their frequencies, which is left out, and can change the value by a third or more.", "A separate calculation of its harmonic spectrum, by frozen waves, found no imaginary mode at its own wavevectors."]}, "run_times": {"this_property": ["Drawing of randomly displaced supercells: 1 s on 4 vCPUs (AMD EPYC).", "r²SCAN single point, 38 runs (50 atoms): from 7 s to 11 s (both of those: 8 k-points) on 16 vCPUs (AMD EPYC), summing to 5.8 min.", "r²SCAN single point, 62 runs: from 10 s (30 atoms, 2×2×2 k-mesh) to 22 s (40 atoms, 2×2×2 k-mesh) on 4 vCPUs (AMD EPYC), summing to 17 min.", "r²SCAN DFPT permittivity and Born charges with their ground state (10 atoms, 100 k-points, further k-points of its own for the field's response): 14 s on 16 vCPUs (AMD EPYC).", "phono3py and FourPhonon, phonon Boltzmann transport with three-phonon scattering and randomly sampled four-phonon processes, after a fit of force constants to given forces (10 atoms, 1,089 three-phonon q-points): 4.6 min on 16 vCPUs (AMD EPYC).", "Together these used 4.0 vCPU-hours."]}}